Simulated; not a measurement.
{"formula": "Gd2O2S", "space_group": "P-3m1", "property": "relaxed structure and formation energy", "method": {"name": "r²SCAN", "program": "dft", "known_error": "On oxides and halides in our tests, it missed measured formation enthalpies by 0.07 eV per atom and volumes by 1% on average. Its competing phases and elements may have used any of our builds. Put on one zero, their energies agreed within 0.13 meV per atom in nine of ten, but about one magnetic run in fifty ended in another state."}, "notes": ["A learned potential took the relaxation's first steps, and DFT finished it. No distortion of lower symmetry was looked for, except any that an order of spins or orbitals brings, so the crystal may be unstable against one.", "The hull is built from a list of measured and predicted phases of these elements, in the same method. Most of those were relaxed by a learned potential and then loosely by DFT, which in a few left the potential's cell as it was.", "Its gap is called direct or indirect in the zone of the magnetic cell, which is twice as large as the crystal's primitive cell and folds its bands.", "The gap in r²SCAN is typically 20 to 30% too narrow, by our tests.", "r²SCAN can choose the wrong magnetic order, or give one to a crystal that really has none."], "values": {"formation_energy_eV_per_atom": -3.422, "energy_above_hull_meV_per_atom": 0, "cohesive_energy_eV_per_atom": 6.76, "band_gap_eV": 3.24, "gap_is_direct": false, "least_direct_gap_eV": 3.33, "density_g_per_cm3": 7.33, "volume_Å3_per_atom": 17.16, "magnetic_order": "antiferromagnetic", "kind_of_order_is_decided_in_this_method": true, "net_moment_μB_per_formula_unit": 0.0, "dimensions_of_bonding": 3, "is_polar": false, "nearest_neighbours_Å": {"Gd–O": 2.3, "Gd–S": 2.91}, "neighbours": {"Gd": "4 O (3 at 2.30 and 1 at 2.32 Å) and 3 S at 2.91 Å", "O": "4 Gd (3 at 2.30 and 1 at 2.32 Å)", "S": "6 Gd at 2.91 Å"}, "shortest_distances_of_other_pairs_Å": {"Gd–Gd": 3.67}, "lowest_mixture_of_other_formulas": [{"formula": "Gd2O3", "space_group": "Ia-3", "share_of_atoms": 0.5, "formation_energy_eV_per_atom": -3.722, "structure_is_from": "the Materials Project"}, {"formula": "Gd2OS2", "space_group": "P2_1/c", "share_of_atoms": 0.5, "formation_energy_eV_per_atom": -2.885, "structure_is_from": "the Materials Project"}], "energy_above_that_mixture_meV_per_atom": -119}, "measured": ["Measured at 293 K: a = 3.854 Å and c = 6.666 Å (Delacotte et al., Chemistry of Materials, 2022; COD 4004083). The relaxed volume is 0.1% larger. In the measured cell, the relaxed fractional coordinates put every atom within 0.09 Å of its measured place.", "The measured optical gap is about 4.6 eV, at an unstated temperature, taken here to be of the form with space group P-3m1 (quoted by Sun et al., Nanomaterials, 2020).", "The measured magnetic order is antiferromagnetic, by magnetisation, on a polycrystal, at low temperature (Matsumoto et al., Journal of Physics: Conference Series, 2017).", "The measured Néel temperature is 5.5 K, from the specific heat's peak, on a polycrystal (Matsumoto et al., Journal of Physics: Conference Series, 2017).", "A real order can be non-collinear, or repeat over a longer distance than any of the few arrangements that are calculated.", "Measured: density 7.34 g/cm³.", "Measured: density 7.3 g/cm³ (Tb-activated phosphor).", "Measured: formation enthalpy -1744 kJ/mol (powder, average of compiled experimental values).", "Measured: formation enthalpy -1744 kJ/mol, or -3.615 eV/atom (powder, average of compiled experimental values).", "Measured: volume 17.15 Å³/atom (293 K, diffraction)."], "structure": {"cell": {"a": 3.854, "c": 6.67}, "sites": [["Gd", "2d", "1/3", "2/3", 0.2816], ["O", "2d", "1/3", "2/3", 0.6288], ["S", "1a", 0, 0, 0]], "relaxed_in": "r²SCAN", "before_relaxation": {"source": "a measured one from the Crystallography Open Database", "space_group": "P-3m1", "cell": {"a": 3.854, "c": 6.666}, "sites": [["Gd", "2d", "1/3", "2/3", 0.2783], ["O", "2d", "1/3", "2/3", 0.642], ["S", "1a", 0, 0, 0]]}}, "notes_on_the_results": {"notes": ["Through its 4 O and 3 S, Gd shares edges with 12 Gd, and corners with 3 Gd.", "The formation energy is relative to ferromagnetic hcp Gd, O₂ molecules and orthorhombic S₈.", "Learned potentials relaxed some other structures of this formula and put them higher, and DFT didn't calculate them. The nearest is in space group I4/mmm, and is estimated to lie about 125 meV per atom higher.", "The relaxed crystal is itself among the listed phases, one from the Materials Project, and the Materials Project or the COD lists a sample in its space group."]}, "run_times": {"relaxation_and_ground_state": ["r²SCAN single point, 10 runs (spin-polarised): from 6 s (5 atoms, 144 k-points, light settings) to 10 s (5 atoms, 576 k-points) on 4 vCPUs, summing to 81 s.", "r²SCAN single point (10 atoms, 288 k-points, spin-polarised): 11 s on 16 vCPUs (AMD EPYC).", "r²SCAN relaxation (5 atoms, 144 k-points, spin-polarised, 6 steps): 10 s on 4 vCPUs (AMD EPYC).", "r²SCAN single point with band energies, 2 runs (10 atoms, 288 k-points, spin-polarised): 14 s (bands at 10 k-points) and 23 s (bands at 104 k-points) on 16 vCPUs (AMD EPYC).", "Together these used 19 vCPU-minutes."]}}